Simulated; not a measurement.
{"formula": "RbSm(CO3)2", "space_group": "C2/c", "property": "band gap", "method": {"name": "HSE06, without phonons or spin–orbit coupling", "program": "our DFT code"}, "notes": ["Real 4f levels can lie within the gap, and absorb light below it.", "Coordinates of k are in the reciprocal axes of the conventional cell.", "The remaining notes are on the crystal's structure and ground state.", "Sm is calculated as trivalent, with its 4f electrons held in the core, so their moment and levels are left out. Its PAW file is pslibrary's, regenerated with an added f projector that was set by agreement with VASP.", "Sm's empty 4f level may really lie below the conduction band, and narrow the gap."], "structure": {"cell": {"a": 8.803, "b": 9.589, "c": 7.154, "beta": 111.08}, "sites": [["Rb", "4e", 0, 0.1159, 0.25], ["Sm", "4e", 0, 0.5982, 0.25], ["C", "8f", 0.2279, 0.3786, 0.2531], ["O", "8f", 0.0865, 0.3829, 0.107], ["O", "8f", 0.1738, 0.2212, 0.73], ["O", "8f", 0.2407, 0.0212, 0.6198]], "relaxed_in": "r²SCAN", "starting_structure": "a calculated one from the Materials Project"}, "values": {"band_gap_eV": 6.1, "gap_type": "direct", "valence_top_at": "zone-boundary point k = (0, 1, 0)", "conduction_bottom_at": "zone-boundary point k = (0, 1, 0)", "least_direct_gap_eV": 6.1}, "ground_state": {"method": "r²SCAN", "program": "our DFT code", "energy_above_hull_meV_per_atom": 0, "band_gap_eV": 4.84, "magnetic_order_without_4f_moments": "none"}, "notes_on_the_results": {"on_the_method": {"known_error": "In our tests on 19 crystals other than halides to which it gave over 6 eV, HSE06 missed the measured gap, mostly an edge of absorption, by 0.65 eV on average, and was usually too narrow."}}, "run_times": {"this_property": ["Our DFT code, HSE06 single point with band energies (20 atoms, 18 k-points, bands at 4 k-points): 61 s on 16 vCPUs (AMD EPYC)."]}}